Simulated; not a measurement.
{"formula": "SiC", "space_group": "P6_3mc", "property": "shifts of the vibrations at Γ with pressure", "method": {"name": "harmonic modes at Γ, from force constants by perturbation theory in r²SCAN, in cells with 2% less and more volume, with the shape and atoms relaxed", "program": "The DFT code, with our own scripts for the modes and their slopes", "known_error": "In our tests on 14 insulators without moments, half of 62 measured slopes, all under 10 cm⁻¹ per GPa, were met within 0.4, and nine in ten within 1.1."}, "notes": ["A Grüneisen parameter is −d ln ν/d ln V, and a slope is that times the frequency over the bulk modulus, both at zero pressure and 0 K.", "In our tests, two codes' Grüneisen parameters differed by up to 0.15 for lines above 170 cm⁻¹, and mostly by up to 0.4 for those from 90 to 150, and none under 90 was compared. For a line near 90 cm⁻¹ that pressure softens fast, they were −5.9 and −4.4.", "Polar modes are taken at their transverse frequencies.", "The remaining notes are on the crystal's structure and ground state.", "The gap in r²SCAN is typically 20 to 30% too narrow, by our tests."], "caution": "The crystal's structure or ground state is in some doubt; see the notes after the results.", "values": {"highest_mode_slope_cm-1_per_GPa": 4.5, "highest_mode_gruneisen_parameter": 1.07, "least_gruneisen_parameter_of_modes_from_50_cm-1": -0.04, "modes": [{"frequency_cm-1": 147, "symmetry": "E2", "allowed_in": "Raman", "gruneisen_parameter": 0.2, "slope_cm-1_per_GPa": 0.1, "kinetic_energy_and_motion": "Si 71%, C 29%"}, {"frequency_cm-1": 272, "symmetry": "E2", "allowed_in": "Raman", "gruneisen_parameter": -0.04, "slope_cm-1_per_GPa": -0.1, "kinetic_energy_and_motion": "Si 75%, C 25%"}, {"frequency_cm-1": 508, "symmetry": "A1", "allowed_in": "Raman and infrared", "gruneisen_parameter": 1.02, "slope_cm-1_per_GPa": 2.3, "kinetic_energy_and_motion": "Si 82%, C 18%"}, {"frequency_cm-1": 516, "symmetry": "A1", "allowed_in": "Raman and infrared", "gruneisen_parameter": 1.04, "slope_cm-1_per_GPa": 2.4, "kinetic_energy_and_motion": "Si 82%, C 18%"}, {"frequency_cm-1": 780, "symmetry": "E1", "allowed_in": "Raman and infrared", "gruneisen_parameter": 1.26, "slope_cm-1_per_GPa": 4.3, "kinetic_energy_and_motion": "C 74%, Si 26%; stretches Si–C"}, {"frequency_cm-1": 790, "symmetry": "A1", "allowed_in": "Raman and infrared", "gruneisen_parameter": 1.13, "slope_cm-1_per_GPa": 3.9, "kinetic_energy_and_motion": "C 70%, Si 30%; stretches Si–C"}, {"frequency_cm-1": 800, "symmetry": "E1", "allowed_in": "Raman and infrared", "gruneisen_parameter": 1.13, "slope_cm-1_per_GPa": 4.0, "kinetic_energy_and_motion": "C 70%, Si 30%; stretches Si–C"}, {"frequency_cm-1": 891, "symmetry": "A1", "allowed_in": "Raman and infrared", "gruneisen_parameter": 1.09, "slope_cm-1_per_GPa": 4.3, "kinetic_energy_and_motion": "C 82%, Si 18%; stretches Si–C"}, {"frequency_cm-1": 896, "symmetry": "A1", "allowed_in": "Raman and infrared", "gruneisen_parameter": 1.08, "slope_cm-1_per_GPa": 4.3, "kinetic_energy_and_motion": "C 82%, Si 18%; stretches Si–C"}, {"frequency_cm-1": 955, "symmetry": "B1", "allowed_in": "neither Raman nor infrared", "gruneisen_parameter": 1.07, "slope_cm-1_per_GPa": 4.5, "kinetic_energy_and_motion": "C 72%, Si 28%; stretches Si–C"}], "other_modes_as_cm-1_and_gruneisen_parameter": [[151, 0.2], [239, 0.01], [244, 0.07], [284, 1.09], [286, 1.1], [616, 0.97], [769, 1.32], [772, 1.28], [791, 1.18], [792, 1.17], [845, 1.13], [949, 1.07]], "bulk_modulus_GPa": 228, "percent_change_of_axes_for_1_percent_of_volume": {"a": 0.33, "c": 0.33}}, "measured": ["Measured: bulk modulus 230.2 GPa (6H, pressure derivative fixed at 4, XRD).", "Measured: bulk modulus 215 GPa (6H, single crystal)."], "structure": {"cell": {"a": 3.079, "c": 15.106}, "sites": [["Si", "2a", 0, 0, 0], ["Si", "2b", "1/3", "2/3", 0.1668], ["Si", "2b", "1/3", "2/3", 0.8333], ["C", "2a", 0, 0, 0.3746], ["C", "2b", "1/3", "2/3", 0.0418], ["C", "2b", "1/3", "2/3", 0.7083]], "relaxed_in": "r²SCAN", "starting_structure": "a measured one from the Crystallography Open Database"}, "ground_state": {"method": "r²SCAN", "program": "dft", "energy_above_hull_meV_per_atom": 0, "magnetic_order": "none"}, "notes_on_the_results": {"notes": ["A separate calculation of its harmonic spectrum, by frozen waves, found no imaginary mode at its own wavevectors.", "The remaining notes are on the crystal's structure and ground state.", "One structure of this formula that might lie lower, SiC (a second form in space group R3m, with 98 atoms in its primitive cell), went uncalculated, so the energy above the hull may be too low."]}, "run_times": {"this_property": ["r²SCAN relaxation in a fixed cell, 5 runs (12 atoms, 432 k-points): from 6 s (2 steps) to 15 s (4 steps) on 16 vCPUs, summing to 58 s.", "r²SCAN DFPT Γ-point phonons with their ground state, 3 runs (12 atoms, 128 k-points): 17 to 27 s each on 16 vCPUs (AMD EPYC), summing to 62 s.", "Together these used 32 vCPU-minutes."]}}